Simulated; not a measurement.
{"formula": "YNi2B2C", "space_group": "I4/mmm", "property": "a first look at the mean thermal expansion and, from orthorhombic up, each axis's", "method": {"name": "quasi-harmonic phonons in a learned potential, starting from the crystal as relaxed in r²SCAN", "program": "the learned potential PET-MAD", "settings": {"potential": "PET-MAD"}, "run_in": "PET-MAD", "by_quantity": ["bulk modulus: PET-MAD, Reuss's bound at 300 K, on a structure that the potential relaxed and DFT didn't", "Grüneisen parameter: PET-MAD, quasi-harmonic to first order, on a structure that the potential relaxed and DFT didn't, at 300 K", "heat capacity: PET-MAD, quasi-harmonic to first order, at constant pressure, on a structure that the potential relaxed and DFT didn't, at 300 K", "linear thermal expansion: PET-MAD, quasi-harmonic to first order, on a structure that the potential relaxed and DFT didn't, at 300 K; a mean over directions", "mean linear thermal expansion: PET-MAD, quasi-harmonic to first order, on a structure that the potential relaxed and DFT didn't; a mean over directions"], "in_general": "The potential, not DFT, relaxes the crystal, whose phonons are calculated with it pulled and pushed. Grüneisen's relation gives the expansion, at the volume of 0 K. A potential's phonons can change erratically with strain. Which axis expands most is often wrong. The potential gives the forces and stresses. Our own scripts relax the crystal and take its compliance and force constants by finite differences, phonopy interpolates those, and the scripts sum over the modes.", "caveats": ["This first-order formula was chosen here over the full quasi-harmonic one because it matched measured expansions better, and this crystal may have been among those compared."]}, "caution": "Some of these results are doubtful; see the notes after them.", "values": {"mean_linear_thermal_expansion_at_300_K_by_a_learned_potential_in_10⁻⁶/K": 7.9, "mean_linear_thermal_expansion_from_300_to_1000_K_by_a_learned_potential_in_10⁻⁶/K": 9.2, "mean_Grüneisen_parameter_at_300_K_by_a_learned_potential": 1.42, "thermal_pressure_coefficient_at_300_K_by_a_learned_potential_in_MPa/K": 4.16, "Reuss_bulk_modulus_at_300_K_by_a_learned_potential_in_GPa": "171.9 (and 178.0 at 0 K without vibrations)", "heat_capacity_at_constant_pressure_at_300_K_by_a_learned_potential_in_J/(K·mol_of_atoms)": 19.5, "thermal_expansion_along_a_at_300_K_by_a_learned_potential_in_10⁻⁶/K": 15.5, "thermal_expansion_along_b_at_300_K_by_a_learned_potential_in_10⁻⁶/K": 15.5, "thermal_expansion_along_c_at_300_K_by_a_learned_potential_in_10⁻⁶/K": -7.1}, "structure": {"cell": {"a": 3.519, "c": 10.404}, "sites": [["Y", "2a", 0, 0, 0], ["Ni", "4d", 0, 0.5, 0.25], ["B", "4e", 0, 0, 0.3565], ["C", "2b", 0, 0, 0.5]], "relaxed_in": "r²SCAN", "starting_structure": "a calculated one from the Materials Project"}, "notes_on_the_results": {"notes": ["Thermal expansion, quasi-harmonic to first order, in the learned potential PET-MAD, which learned r²SCAN. The potential itself relaxed the crystal, to 10.82 Å³ per atom, and every value here is for that structure, which DFT didn't relax. The phonons are on a dense mesh, with the crystal pulled and pushed a little. The axes are those of its cell in I4/mmm, with a = 3.52 and c = 10.49 Å. The values along them are very unsure: the length of our pulls alone can part two equivalent directions by 10 × 10⁻⁶/K, as it did when hcp Zr was treated as orthorhombic. It leaves out electrons, spins, defects, melting and other changes of phase, and any anharmonicity beyond the modes' shift with strain.", "At 300 K the mean linear coefficient is 7.9 × 10⁻⁶/K: 15.5 across c and −7.1 along c. The mean coefficient is 3.6 at 100 K, 6.6 at 200 K, 8.6 at 400 K, 9.0 at 500 K, 9.5 at 700 K and 9.7 at 1000 K, and averages 9.2 from 300 to 1000 K. The modes and the stiffness are kept as at 0 K, so a real crystal's coefficient usually rises further when hot.", "At 300 K the coefficient is the mean Grüneisen parameter, 1.42, times the heat capacity, 2.94 J/(K cm³), over three times the bulk modulus, 174.5 GPa by Reuss's bound, all at the volume that zero-point motion gives at 0 K. The first two multiply to the thermal pressure coefficient, by which the pressure rises at fixed volume: 4.16 MPa/K.", "The lowest third of the modes, at 144 cm⁻¹ on average and with 52% of their kinetic energy on Ni, have a Grüneisen parameter of 1.44, and add 3.3 × 10⁻⁶/K to the mean coefficient. For the middle third (308 cm⁻¹, 46% on Ni) those are 1.49 and 3.0, and for the highest (638 cm⁻¹, 55% on B) 1.25 and 1.6.", "If the cell were held, the thermal pressure would grow by 5.51 across c and 1.92 along c, in MPa/K. The compliances that turn that into strain, at the volume of 0 K, are S₁₁ + S₁₂ = 3.35, S₁₃ = −1.57 and S₃₃ = 5.29 per TPa.", "Zero-point motion changes the static crystal's volume by +0.72%, and warming to 300 K by a further +0.42%. That takes the bulk modulus from the static crystal's 178.0 GPa to 171.9. The heat capacity at 300 K is 19.3 J/(K·mol of atoms) at constant volume, and 19.5 at constant pressure."], "on_the_method": {"caveats": ["The phonons are on a dense mesh, with the crystal pulled and pushed a little. The axes are those of its cell in I4/mmm, with a = 3.52 and c = 10.49 Å. The values along them are very unsure: the length of our pulls alone can part two equivalent directions by 10 × 10⁻⁶/K, as it did when hcp Zr was treated as orthorhombic. It leaves out electrons, spins, defects, melting and other changes of phase, and any anharmonicity beyond the modes' shift with strain."]}}, "run_times": {"this_calculation": ["The learned potential PET-MAD, relaxation (6 atoms): 11 s on 4 vCPUs (AMD EPYC).", "The learned potential PET-MAD, relaxation, and quasi-harmonic phonons in supercells (6-atom unit cell): 80 s on 4 vCPUs (AMD EPYC).", "Together these used 6.1 vCPU-minutes."]}}